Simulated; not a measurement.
{"formula": "Cu3Al", "space_group": "Pm-3m", "property": "lattice thermal conductivity", "of": {"temperature_K": 600}, "method": {"name": "the phonons' Boltzmann equation with three-phonon, four-phonon and isotope scattering but none by electrons, and wave-like tunnelling between branches, on forces from r²SCAN", "program": "The DFT code, phono3py 4.13 and FourPhonon 1.3, with our own scripts for the force constants", "known_error": "In our test on six metals, against the lattice's part in published calculations that have the electrons' scattering, three came within 15% and three were about 2 to 4 times too high, and four carbides and nitrides that we checked for their high values were 4 to 9 times too high."}, "notes": ["The conductivity is the ordered model's. Scattering by disorder is left out, so the disordered alloy's may be several times lower, above all where it mixes unlike masses.", "The conductivity is a mean over directions, for the perfect lattice as it is at 0 K, whether or not that survives to this temperature.", "The force constants were fitted to the forces in 72 randomly displaced supercells, without the long-range forces of Born charges, which need a gap.", "In r²SCAN the crystal has no gap, or one of under 0.1 eV. Heat that electrons carry, which is most of a good metal's, is left out, and so is their scattering of phonons. In our test, InAs, InSb and black phosphorus, whose calculated gaps are under 0.1 eV, came within 13% of their measured conductivities. Cu, TiC and θ-TaN came within 15% of the lattice's part in published calculations that have that scattering, but W was 4 times as high. Al was about 2 to 3.5 times as high as published even without it. TiN, HfN, TaC and NbC, which were checked for their high values, were 4 to 9 times as high as published lattice parts.", "The strongest bonds set the cubic forces' share, which says little of a loosely held atom.", "The carriers' medians are weighted by the heat that each mode carries, and that of the free path needn't be the product of the other two. These medians follow whichever modes still carry the heat, so more scattering can raise them.", "Branches are counted from the lowest at each wavevector.", "The phonons' mesh has 3,375 wavevectors, and a listed mode's share of the heat is that of all its equivalent wavevectors together. The modes nearest Γ also stand for the longer waves that the mesh misses, so their shares, and those of the lowest frequencies, depend on the mesh. The four-phonon rates are sampled at random, so the lifetime and share of a mode that is scattered mostly that way can be far off.", "Tunnelling between branches is in the conductivity, and is left out of the shares of the heat and of the medians. Tunnelling isn't calculated again for any figure in grains, with one isotope or without four-phonon scattering.", "The grains' walls are taken to scatter every phonon.", "The heat capacity and the diffusivity too are the vibrations' alone.", "The supercells' electrons are smeared by 0.2 eV, which weakens any anomaly that comes from the Fermi surface.", "Wavevectors q are in the reciprocal axes of the conventional cell."], "caution": "Some of these results are doubtful; see the notes after them.", "values": {"conductivity_W_per_m_K": 3.8, "isotopically_pure_conductivity_W_per_m_K": 3.8, "conductivity_in_100_nm_grains_W_per_m_K": 3.4, "lattice_thermal_diffusivity_mm2_per_s": 1.1, "isochoric_heat_capacity_MJ_per_m3_K": 3.37, "heat_carriers": {"median_free_path_nm": 7.6, "median_speed_km_per_s": 2.9, "median_lifetime_ps": 2.5, "percent_of_heat_capacity_that_carries_half_the_heat": 2.6}, "frequency_below_which_heat_is_carried_cm-1": {"50%": 89, "90%": 159}, "percent_of_heat_by_frequency_cm-1": {"0 to 40": 11, "40 to 60": 12, "60 to 80": 18, "80 to 100": 19, "100 to 120": 15, "120 to 140": 10, "140 to 160": 6, "160 to 180": 4, "180 to 200": 4, "over 200": 1}, "percent_of_heat_by_branch": {"1": 29, "2": 24, "3": 33, "4": 2, "5": 1, "6": 1, "7 to 12": 10}, "modes_that_carry_the_most_heat": [{"branch": 3, "at": "q = (1/15, 1/15, 0)", "equivalent_wavevectors": 12, "frequency_cm-1": 52, "speed_km_per_s": 5.7, "lifetime_ps": 9.5, "percent_of_heat": 4.2}, {"branch": 3, "at": "q = (1/15, 0, 0)", "equivalent_wavevectors": 6, "frequency_cm-1": 31, "speed_km_per_s": 5.0, "lifetime_ps": 18, "percent_of_heat": 3.7}, {"branch": 3, "at": "q = (2/15, 1/15, 0)", "equivalent_wavevectors": 24, "frequency_cm-1": 76, "speed_km_per_s": 5.2, "lifetime_ps": 5.4, "percent_of_heat": 3.1}, {"branch": 3, "at": "q = (2/15, 1/15, 1/15)", "equivalent_wavevectors": 24, "frequency_cm-1": 87, "speed_km_per_s": 5.1, "lifetime_ps": 4.1, "percent_of_heat": 2.2}, {"branch": 3, "at": "q = (1/5, 1/15, 0)", "equivalent_wavevectors": 24, "frequency_cm-1": 100, "speed_km_per_s": 4.6, "lifetime_ps": 4.3, "percent_of_heat": 1.7}, {"branch": 1, "at": "q = (2/15, 1/15, 0)", "equivalent_wavevectors": 24, "frequency_cm-1": 32, "speed_km_per_s": 4.3, "lifetime_ps": 4.3, "percent_of_heat": 1.7}, {"branch": 3, "at": "q = (1/5, 2/15, 1/15)", "equivalent_wavevectors": 48, "frequency_cm-1": 122, "speed_km_per_s": 3.9, "lifetime_ps": 2.7, "percent_of_heat": 1.6}, {"branch": 3, "at": "q = (2/15, 2/15, 1/15)", "equivalent_wavevectors": 24, "frequency_cm-1": 104, "speed_km_per_s": 4.6, "lifetime_ps": 3.8, "percent_of_heat": 1.5}], "heat_capacity_weighted_anharmonic_linewidth_percent_of_frequency": 5.4, "cubic_forces_at_classical_thermal_displacements_percent_of_harmonic": 26, "four_phonon_percent_of_heat_carrying_phonons_scattering": 20, "tunnelling_percent_of_conductivity": 6}, "structure": {"cell": {"a": 3.642}, "sites": [["Cu", "3c", 0, 0.5, 0.5], ["Al", "1a", 0, 0, 0]], "relaxed_in": "r²SCAN", "starting_structure": "an ordered model of a disordered alloy, made by putting other elements into a structure from the Materials Project or the Crystallography Open Database and relaxing it with the learned potential PET-OMat"}, "ground_state": {"method": "r²SCAN", "program": "dft", "energy_above_hull_meV_per_atom": 11, "magnetic_order": "none"}, "notes_on_the_results": {"notes": ["The conductivity would be 30% higher without four-phonon scattering, and 3% lower in the relaxation-time approximation.", "Our own correction for the longest sound waves, which phono3py's mesh samples poorly, gives 5% of the conductivity.", "At 600 K its phonons are strongly damped. Heat then also shifts their frequencies, which is left out, and can change the value by a third or more.", "A separate calculation of its harmonic spectrum, by frozen waves, found no imaginary mode at its own wavevectors.", "The remaining notes are on the crystal's structure and ground state.", "The crystal lies 11 meV per atom above another structure of this formula, one from the Materials Project in space group Pmmn."]}, "run_times": {"this_property": ["Drawing of randomly displaced supercells: 1 s on 4 vCPUs (Intel Xeon).", "r²SCAN single point, 64 runs: from 11 s (16 atoms, 105 k-points) to 62 s (32 atoms, 150 k-points) on 16 vCPUs (AMD EPYC), summing to 23 min.", "r²SCAN single point, 12 runs: from 18 s (16 atoms, 84 k-points) to 28 s (20 atoms, 60 k-points) on 4 vCPUs (AMD EPYC), summing to 4.6 min.", "phono3py and FourPhonon, phonon Boltzmann transport with three-phonon scattering and randomly sampled four-phonon processes, after a fit of force constants to given forces (4 atoms, 3,375 three-phonon q-points): 85 s on 16 vCPUs (Intel Xeon).", "Together these used 6.8 vCPU-hours."]}}